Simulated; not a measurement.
{"formula": "SrMoO4", "space_group": "I4_1/a", "property": "relaxed structure and ground state", "method": {"name": "vdW-DF3-opt2", "program": "VASP 6.6.1", "in_general": "The crystal is relaxed with density functional theory in VASP, a plane-wave PAW code, using vdW-DF3-opt2, a nonlocal van der Waals functional, with spin. DFT starts from a learned potential's guess (PET-MAD or PET-OMat) where that lies near the starting structure, and from the starting structure too where the guess goes far. A few collinear magnetic orders are tried wherever a moment survives, and the relaxation keeps the starting symmetry unless such an order lowers it. All this is at 0 K, for perfectly ordered crystals, without zero-point energy, spin–orbit coupling or a Hubbard U. VASP gives the energies, forces and stresses, and our own optimiser moves the atoms and the cell, with the stress corrected for the finite cutoff."}, "structure": {"origin_choice": 2, "cell": {"a": 5.4, "c": 11.97}, "sites": [["Sr", "4a", 0, 0.25, 0.125], ["Mo", "4b", 0, 0.25, 0.625], ["O", "16f", 0.1395, 0.0123, 0.7071]], "relaxed_in": "vdW-DF3-opt2", "starting_structure": "a measured one from the Crystallography Open Database", "before_relaxation": {"space_group": "I4_1/a", "origin_choice": 2, "cell": {"a": 5.395, "c": 12.026}, "sites": [["Sr", "4a", 0, 0.25, 0.125], ["Mo", "4b", 0, 0.25, 0.625], ["O", "16f", 0.1354, 0.0127, 0.7067]]}}, "values": {"volume_Å3_per_atom": 14.54, "density_g_per_cm3": 4.71, "formation_energy_eV_per_atom": -2.753, "band_gap_eV": 3.65, "least_direct_gap_eV": 3.65, "magnetic_order": "none"}, "measured": ["Measured at an unlisted temperature: a = 5.395 Å and c = 12.026 Å (Bernuy-Lopez et al., Chemistry of Materials, 2007; COD 4001303). The relaxed volume is 0.3% smaller. In the measured cell, the relaxed fractional coordinates put every atom within 0.03 Å of its measured place."], "notes_on_the_results": {"notes": ["Relaxed SrMoO₄: space group I4_1/a, 12 atoms in the primitive cell, 14.54 Å³ per atom, 4.71 g/cm³", "Neighbours: Sr has 8 O (4 at 2.57 and 4 at 2.60 Å) [SrO₈ triangular dodecahedron]. Mo has 4 O at 1.78 Å [MoO₄ tetrahedron]. O has 1 Mo at 1.78 Å and 2 Sr at 2.57 and 2.60 Å. The shortest Sr–Mo distance is 3.82 Å.", "Formation energy: −2.753 eV per atom, from fcc Sr (space group Fm-3m), bcc Mo (space group Im-3m) and O₂ molecules.", "Magnetism: no moments survive from a start with parallel spins.", "Band gap (vdW-DF3-opt2): 3.65 eV, direct, at Γ."]}, "run_times": {"this_calculation": ["VASP, vdW-DF3-opt2 single point, 2 runs (12 atoms): 54 s (32 k-points, spin-polarised, light settings) and 4.8 min (128 k-points) on 16 vCPUs (AMD EPYC).", "The learned potential PET-OMat, finite-difference Hessian to precondition DFT's relaxation (12 atoms): 8 s on 4 vCPUs (AMD EPYC).", "VASP, vdW-DF3-opt2 relaxation (12 atoms, 32 k-points, 3 steps): 65 s on 16 vCPUs (AMD EPYC).", "VASP, vdW-DF3-opt2 single point with band energies (12 atoms, 75 k-points, bands at 52 k-points): 2.0 min on 16 vCPUs (AMD EPYC).", "Together these used 2.4 vCPU-hours."]}}